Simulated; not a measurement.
{"material": "amorphous Sb₂₃As₁₇P₉Se₅₁", "family": "selector and phase-change alloys", "design": {"base": "Se", "second": "P", "second_percent": 9, "third": "As", "third_percent": 17, "fourth": "Sb", "fourth_percent": 23}, "nominal_atomic_percent": {"As": 17.0, "P": 9.0, "Sb": 23.0, "Se": 51.0}, "method": "One cell of this glass, which learned potentials quenched from the melt and DFT then relaxed. One cell's values scatter about the glass's. The melts were cooled under a load, which was chosen to bring six trial glasses near their measured densities. So fast a quench leaves more disorder than a real glass has, and the composition may really crystallise or unmix. VASP then calculated the cells in r²SCAN+rVV10 at one k-point, without spin. A cell counts as relaxed if no force is over 0.15 eV/Å. A learned potential proposes how the ions follow a strain or a field, and directions in which it slides are pinned. That can leave one cell's modulus a fifth too high. The moduli are Voigt's averages, an upper bound. Neighbours are counted within 0.4 Å of the sum of their covalent radii but not across four-membered rings, and their means are over the atoms. The mean bond length averages each kind of bond's median. The formation energy is from the elements' crystals and molecules, whose runs had their own cutoff and k-meshes, with no correction. The electrons' responses are plain r²SCAN's. The spectrum is of independent electrons on a finer mesh, with the empty bands raised by HSE06's shift. Tauc's line is fitted where α is 100,000 to 400,000 per cm. The index is at 1550 nm, from that spectrum alone. The index leaves out the defects' absorption, below the Tauc gap or under 0.25 eV in r²SCAN. A nearly gapless cell's index can be a fifth from the others'.", "check_against_measurements": {"summary": "Against measurements on chalcogenide films and glasses, this method's mean error, and its root-mean-square error in a change, were: density 3% low and 4% (32 cases, and 1 with no value); Young's modulus 14% low and 20% (32 cases); index 7% high and 11% (18 cases); dielectric constant κ 4% high and 24% (8 cases, and 2 with no value); Tauc gap 22% low and 29% (27 cases). Over amorphous materials of all sorts, they were 1% high and 2% for 50 bond lengths, and 1% high and 13% for 53 coordination numbers. Between like materials the Tauc gap did no better than predicting no change. There were too few cases to judge dielectric constant κ. No formation energy or thermal conductivity was compared.", "properties": {"density": {"bar": "met", "least_change_taken_as_resolved": "10%"}, "Young's modulus": {"bar": "missed, with an error in a change of 20%, against a bar of 13% and 44% for predicting no change", "least_change_taken_as_resolved": "22%"}, "refractive index": {"bar": "missed, with an error in a change of 11%, against a bar of 3.5% and 22% for predicting no change", "least_change_taken_as_resolved": "13%"}, "mean bond length": {"bar": "missed, with an error in a change of 2.7% among films, against a bar of 2% and 22% for predicting no change", "least_change_taken_as_resolved": "4%"}, "mean coordination number": {"bar": "missed, with an error in a change of 13% (15% among films), against a bar of 10% and 69% for predicting no change", "least_change_taken_as_resolved": "17%"}}, "failed": {"Tauc gap, between like materials": "an error in a change of 29%, against a bar of 9% and 24% for predicting no change"}}, "atoms_in_the_cell": {"As": 17, "P": 9, "Sb": 22, "Se": 50}, "density_g_per_cm3": 4.742, "youngs_modulus_gpa": 17.235, "mean_coordination": 2.551, "mean_bond_length_angstrom": 2.529, "formation_energy_ev_per_atom": -0.081, "refractive_index": 3.239, "tauc_gap_ev": 1.328, "bulk_modulus_gpa": 13.903, "shear_modulus_gpa": 6.662, "hse06_gap_between_levels_at_gamma_ev": 0.69, "failures": ["It gave no response to a field. Its gap in r²SCAN is under 0.25 eV, which is too narrow for a finite field."], "structure_from_the_learned_potential": {"cubic_cell_side_angstrom": 14.035, "positions_angstrom": {"As": [[3.177, 8.571, 7.575], [9.86, 5.202, 4.999], [6.366, 9.971, 0.479], [9.392, 8.283, 2.647], [8.015, 12.601, 7.489], [7.829, 0.298, 13.035], [6.065, 9.595, 7.271], [11.798, 8.958, 7.601], [13.442, 4.994, 10.905], [8.419, 10.282, 6.803], [3.07, 0.272, 4.716], [7.946, 5.079, 1.779], [0.982, 8.16, 8.661], [12.087, 3.073, 9.979], [12.569, 5.152, 13.186], [10.262, 5.952, 2.674], [14.001, 7.004, 0.374]], "P": [[8.428, 1.049, 5.348], [11.973, 6.224, 5.513], [4.881, 0.284, 11.767], [12.654, 6.626, 3.455], [1.563, 13.078, 3.402], [9.803, 13.683, 6.406], [10.862, 8.157, 5.587], [8.944, 7.136, 5.991], [7.734, 7.912, 4.302]], "Sb": [[7.516, 3.511, 9.822], [2.694, 0.935, 8.629], [1.133, 9.712, 1.543], [3.616, 1.157, 0.923], [7.075, 7.95, 9.168], [4.851, 3.569, 12.016], [4.104, 7.964, 3.954], [12.495, 12.808, 8.875], [7.924, 12.871, 2.244], [11.369, 13.222, 4.175], [1.59, 4.574, 8.485], [4.347, 10.042, 10.832], [11.661, 13.884, 12.386], [5.428, 3.037, 6.608], [0.951, 11.609, 5.484], [0.043, 1.998, 4.869], [4.99, 6.296, 0.553], [1.343, 4.693, 1.075], [11.806, 11.132, 0.52], [10.946, 2.824, 2.369], [9.704, 6.627, 11.042], [13.13, 9.519, 11.622]], "Se": [[13.013, 10.444, 2.749], [10.832, 11.994, 10.758], [4.093, 7.695, 9.638], [8.152, 2.691, 6.86], [6.741, 9.236, 11.418], [5.164, 11.317, 8.687], [7.107, 5.034, 11.962], [13.386, 3.103, 13.949], [10.699, 0.282, 1.838], [2.21, 2.878, 10.349], [0.971, 7.759, 12.406], [0.019, 11.459, 13.166], [9.225, 9.572, 8.94], [1.044, 10.365, 9.577], [6.83, 13.394, 5.515], [0.071, 13.941, 6.435], [8.344, 2.839, 2.455], [4.857, 0.781, 3.185], [12.173, 6.846, 10.073], [6.876, 13.478, 10.984], [2.559, 12.036, 1.773], [7.942, 8.079, 0.699], [5.463, 2.915, 0.445], [0.105, 0.514, 2.564], [4.87, 13.213, 13.77], [3.526, 12.203, 5.788], [13.996, 4.82, 3.371], [9.549, 4.939, 9.079], [11.682, 11.247, 6.844], [9.719, 1.544, 12.139], [3.16, 13.296, 10.751], [5.24, 1.07, 8.286], [3.51, 6.646, 6.174], [8.62, 12.17, 13.815], [11.339, 8.791, 13.616], [11.448, 2.231, 4.896], [6.815, 5.882, 3.795], [9.64, 11.393, 3.502], [13.36, 1.115, 10.807], [10.853, 0.722, 8.055], [2.532, 3.151, 6.577], [4.192, 8.799, 0.582], [1.695, 8.903, 3.958], [13.264, 3.516, 7.926], [5.663, 4.82, 8.469], [6.159, 10.944, 2.624], [3.286, 5.562, 12.723], [10.201, 5.021, 13.072], [13.946, 8.425, 6.552], [3.497, 5.737, 2.659]]}}, "structure_relaxed_by_dft": {"cubic_cell_side_angstrom": 14.202, "positions_angstrom": {"As": [[3.154, 8.661, 7.667], [9.919, 5.289, 4.911], [6.462, 10.011, 0.463], [9.478, 8.38, 2.564], [8.066, 12.77, 7.509], [7.967, 0.358, 13.201], [6.063, 9.692, 7.369], [11.893, 9.069, 7.712], [13.636, 5.057, 11.034], [8.429, 10.42, 6.861], [3.163, 0.243, 4.727], [8.072, 5.187, 1.901], [0.981, 8.197, 8.778], [12.306, 3.075, 10.139], [12.673, 5.117, 13.275], [10.437, 6.084, 2.618], [13.815, 6.973, 0.381]], "P": [[8.529, 1.072, 5.421], [12.028, 6.284, 5.648], [4.907, 0.344, 11.936], [12.834, 6.878, 3.719], [1.607, 13.269, 3.391], [9.901, 13.834, 6.457], [11.035, 8.265, 5.628], [9.08, 7.246, 5.93], [7.876, 8.079, 4.295]], "Sb": [[7.6, 3.455, 9.873], [2.678, 0.953, 8.822], [1.203, 9.96, 1.608], [3.737, 1.21, 0.926], [7.174, 8.104, 9.285], [4.963, 3.693, 12.188], [4.16, 8.069, 4.01], [12.607, 12.922, 8.904], [8.091, 12.986, 2.244], [11.527, 13.397, 4.252], [1.7, 4.588, 8.715], [4.39, 10.134, 10.902], [11.772, 14.031, 12.467], [5.416, 3.031, 6.693], [1.076, 11.708, 5.446], [0.071, 1.953, 4.889], [5.043, 6.332, 0.701], [1.123, 4.777, 1.222], [11.963, 11.287, 0.537], [11.117, 2.886, 2.498], [9.82, 6.582, 11.035], [13.341, 9.591, 11.798]], "Se": [[13.22, 10.672, 2.793], [10.989, 12.123, 10.825], [4.164, 7.794, 9.709], [8.176, 2.712, 6.917], [6.81, 9.4, 11.509], [5.184, 11.438, 8.767], [7.23, 5.081, 11.983], [13.444, 3.106, 14.137], [10.804, 0.31, 1.98], [2.303, 2.893, 10.605], [0.896, 7.79, 12.762], [14.19, 11.594, 13.304], [9.296, 9.763, 8.996], [1.095, 10.357, 9.858], [6.926, 13.577, 5.501], [0.218, 14.074, 6.472], [8.518, 2.949, 2.568], [4.958, 0.826, 3.195], [12.343, 6.878, 10.194], [6.931, 13.814, 11.128], [2.638, 12.244, 1.763], [7.994, 8.079, 0.635], [5.553, 2.995, 0.479], [0.114, 0.49, 2.57], [4.991, 13.431, 13.919], [3.647, 12.288, 5.676], [14.054, 4.906, 3.499], [9.699, 4.825, 9.143], [11.718, 11.363, 6.94], [9.838, 1.535, 12.178], [3.273, 13.435, 10.876], [5.217, 1.022, 8.361], [3.403, 6.758, 6.227], [8.752, 12.383, 13.928], [11.477, 8.949, 13.838], [11.663, 2.192, 5.021], [6.772, 6.132, 3.782], [9.826, 11.532, 3.538], [13.533, 1.075, 10.937], [10.96, 0.687, 8.119], [2.551, 3.158, 6.779], [4.288, 8.869, 0.72], [1.714, 9.06, 4.01], [13.544, 3.46, 8.125], [5.755, 4.809, 8.544], [6.348, 11.005, 2.609], [3.427, 5.668, 12.92], [10.302, 5.039, 13.103], [14.084, 8.572, 6.704], [3.347, 5.902, 2.691]]}}, "run_times": ["melt and quench on a learned NEP in LAMMPS, and an anneal on PET-MAD-S 1.6, 6 runs (98 to 102 atoms): 790 to 1,196 s each on 4 vCPUs (AMD EPYC, Intel Xeon).", "r²SCAN+rVV10 relaxation in VASP, 6 runs (98 to 102 atoms): 474 to 1,208 s each on 16 vCPUs (AMD EPYC).", "r²SCAN response to a field in VASP, 3 runs (98 to 102 atoms): 988 to 2,747 s each on 16 vCPUs (AMD EPYC, Intel Xeon).", "r²SCAN+rVV10 force constants in VASP, 3 runs (98 to 102 atoms): 450 to 647 s each on 16 vCPUs (AMD EPYC).", "r²SCAN+rVV10 elastic constants in VASP, 6 runs (98 to 102 atoms): 933 to 1,231 s each on 16 vCPUs (AMD EPYC).", "HSE06 levels in VASP, 4 runs (98 to 102 atoms): 139 to 234 s each on 16 vCPUs (AMD EPYC).", "r²SCAN optical spectrum in VASP, 4 runs (98 to 102 atoms): 468 to 942 s each on 16 vCPUs (AMD EPYC).", "r²SCAN response to a field in VASP, with no result: 127 s on 16 vCPUs (AMD EPYC)."]}